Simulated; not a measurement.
{"formula": "Nb6VW5", "space_group": "Immm", "property": "electric field gradients and quadrupole couplings", "method": {"name": "r²SCAN", "program": "dft", "known_error": "In our tests on 74 crystals, none a known magnet or with a U, 83 quadrupole couplings lay typically 10% from the measured ones, but small ones can be far off, and in four salts with nearly degenerate d orbitals Fe's Mössbauer splittings were mostly 1.6 to 3 times too large."}, "notes": ["The gradients are for atoms at rest. Vzz is the tensor's principal value of largest size. A coupling is the size of eQVzz/h, for the isotope's tabulated quadrupole moment Q (Stone, IAEA, INDC(NDS)-0833, 2021). A site's number counts its element's sites in the structure's order.", "Spin–orbit coupling is left out, which can move the gradients at and beside W. In our tests it moved some heavy elements' by next to nothing, and Bi's in Bi₂Se₃ by over half.", "We haven't compared a gradient at W1 and W3 with measurement, so the known error doesn't cover it.", "The remaining notes are on the crystal's structure and ground state.", "r²SCAN can give a metal moments that are too large, or that the real one lacks, and can choose the wrong order."], "caution": "Some of these results are doubtful; see the notes after them.", "structure": {"cell": {"a": 4.557, "b": 6.439, "c": 13.696}, "sites": [["Nb", "4g", 0, 0.2507, 0], ["Nb", "8l", 0, 0.2496, 0.3329], ["V", "2b", 0, 0.5, 0.5], ["W", "2c", 0.5, 0.5, 0], ["W", "4i", 0, 0, 0.1648], ["W", "4j", 0.5, 0, 0.333]], "relaxed_in": "r²SCAN", "starting_structure": "a calculated one from the Alexandria database"}, "values": {"sites": {"Nb1": {"Vzz_1e21_V_per_m2": 2.6, "asymmetry": 0.67, "Vzz_axis": "along a", "isotope": "93Nb", "quadrupole_coupling_size_MHz": 20.1, "highest_NQR_line_MHz": 3.23}, "Nb2": {"Vzz_1e21_V_per_m2": 2.01, "asymmetry": 0.39, "Vzz_axis": "along its bonds to V and W", "isotope": "93Nb", "quadrupole_coupling_size_MHz": 15.6, "highest_NQR_line_MHz": 2.56}, "V": {"Vzz_1e21_V_per_m2": 0.57, "asymmetry": 0.05, "isotope": "51V", "quadrupole_coupling_size_MHz": 0.713, "highest_NQR_line_MHz": 0.153}, "W1": {"Vzz_1e21_V_per_m2": 1.46, "asymmetry": 0.29}, "W2": {"Vzz_1e21_V_per_m2": null}, "W3": {"Vzz_1e21_V_per_m2": -1.19, "asymmetry": 0.64}}}, "ground_state": {"method": "r²SCAN", "program": "dft", "energy_above_hull_meV_per_atom": 34, "magnetic_order": "antiferromagnetic", "kind_of_order_is_decided_in_this_method": false}, "notes_on_the_results": {"notes": ["In 10²¹ V/m², Vzz comes out as −0.85 (asymmetry 0.37) at W2. That isn't given as a value, since it changes much with the k-points.", "At Nb1, a coarser mesh of k-points changes the gradient by 5%.", "By Löwdin's projections, Nb1's d orbitals hold 4.39 electrons, and dxy + dx²−y² − (dxz + dyz)/2 − dz² is +0.03, with z along the axis of Vzz; Nb2's d orbitals hold 4.37 electrons, and dxy + dx²−y² − (dxz + dyz)/2 − dz² is +0.04, with z along the axis of Vzz. These counts move charge from anions to cations, so they compare only between sites with like neighbours, and to about 0.03 electron. A positive imbalance makes Vzz more positive, but uneven p orbitals, which aren't counted, often outweigh it.", "At V, W1 and W3, a coarser mesh of k-points may change the gradient by up to a quarter, or by 0.04 × 10²¹ V/m² where it is small.", "The gradients are those of the magnetic state, whose order, uneven filling of the orbitals or slight distortion can give a site a gradient or an asymmetry that the structure's symmetry forbids. Where it makes a site's atoms differ, the largest is given. Vzz runs from +1.91 to +2.01 at Nb2. An NQR line leaves out the hyperfine field of that order, which would split it.", "The remaining notes are on the crystal's structure and ground state.", "The magnetic order is undecided, since the lowest states are too close to rank with confidence."]}, "run_times": {"this_property": ["r²SCAN single point with electric field gradients, 2 runs (24 atoms, spin-polarised): 92 s (288 k-points) and 2.5 min (525 k-points) on 16 vCPUs (AMD EPYC).", "r²SCAN single point (24 atoms, 288 k-points, spin-polarised): 2.4 min on 16 vCPUs (AMD EPYC).", "Together these used 1.7 vCPU-hours."]}}